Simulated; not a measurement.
{"formula": "TiMnRuRh", "space_group": "F-43m", "property": "orbital make-up of the electronic states", "method": {"name": "r²SCAN, with Löwdin's projections of the states", "program": "our DFT code", "known_error": "In our tests on 61 crystals, our DFT code and VASP agreed within 0.05 eV on a centre and 1 point on a share nine times in ten, but another choice of orbitals often changes a share by 10 to 60% of itself, and typically moves a centre by 0.1 eV, or by 0.3 for an early metal's d and 0.7 for a metal's p."}, "notes": ["Our DFT code projects the states on free atoms' orbitals, made orthogonal by Löwdin's method, and our own script averages over energy, so counts and shares are approximate.", "A shell's centre is the mean energy of the middle 80% of its filled states, over all its element's atoms, and its marks are the means around their 10% and 90% points. Its count includes its share of the bonds, so a formally empty shell has one too.", "Energies are from the Fermi level, and states are counted down to −12 eV, or −17 for Ti 3d. A shell may have gaps between its marks, so its centre is a mean and needn't be a level. Weight in a distant band can pull a mark far out, and the centre too.", "Densities of states are of both spins, and are converged to about 5%, except beside narrow peaks and in dips. Those at the Fermi level are averaged over about 0.1 eV, so beside a steep edge they take in its tail.", "The rest of the states lies in shells that aren't named, such as most elements' outer s, or in no orbital, as between the atoms. Most metals' empty p shells aren't projected on, so their neighbours' counts and shares take in part of that weight.", "The remaining notes are on the crystal's structure and ground state.", "r²SCAN can give a metal moments that are too large, or that the real one lacks, and can choose the wrong order."], "caution": "The crystal's structure or ground state is in some doubt; see the notes after the results.", "structure": {"cell": {"a": 6.099}, "sites": [["Ti", "4a", 0, 0, 0], ["Mn", "4b", 0.5, 0.5, 0.5], ["Ru", "4c", 0.25, 0.25, 0.25], ["Rh", "4d", 0.75, 0.75, 0.75]], "relaxed_in": "r²SCAN", "starting_structure": "a calculated one from the Alexandria database"}, "values": {"filled_shells": {"Ti 3d": {"electrons_per_atom": 2.7, "centre_eV": -2.54, "lower_mark_eV": -4.6, "upper_mark_eV": -0.5}, "Mn 3d": {"electrons_per_atom": 5.5, "centre_eV": -2.87, "lower_mark_eV": -4.6, "upper_mark_eV": -0.9}, "Ru 4d": {"electrons_per_atom": 7.5, "centre_eV": -2.46, "lower_mark_eV": -4.5, "upper_mark_eV": -0.8}, "Rh 4d": {"electrons_per_atom": 8.3, "centre_eV": -3.08, "lower_mark_eV": -4.7, "upper_mark_eV": -1.2}}, "states_at_the_fermi_level_per_eV_per_atom": 0.86, "mean_states_per_eV_per_atom_in_ranges_from_the_fermi_level": {"−1.5 to 0 eV": 0.97, "−0.3 to 0 eV": 0.74, "0 to 0.3 eV": 0.61, "0 to 1.5 eV": 0.68}, "shares_at_the_fermi_level_percent": {"Ti 3d": 28, "Ru 4d": 25, "Rh 4d": 17, "Mn 3d": 12, "the rest": 18}, "states_at_the_fermi_level_per_eV_per_atom_of_its_element": {"Ti 3d": 0.95, "Mn 3d": 0.41, "Ru 4d": 0.84, "Rh 4d": 0.6}}, "ground_state": {"method": "r²SCAN", "program": "our DFT code", "energy_above_hull_meV_per_atom": 56, "magnetic_order": "antiferromagnetic"}, "notes_on_the_results": {"notes": ["Within 1.5 eV of the Fermi level the density of states, per eV and atom and averaged over about 0.1 eV, is highest (1.53) at the upper end of that range. Within 1.5 eV of the Fermi level it is lowest (0.14) at +0.60 eV.", "The remaining notes are on the crystal's structure and ground state.", "In its magnetic order, a distortion strains the crystal by up to 0.3% and shifts atoms by up to 0.02 Å, which is averaged out in the structure that is given."]}, "run_times": {"this_property": ["Our DFT code, r²SCAN single point with density of states (8 atoms, 10×10×10 k-mesh, 18×18×18 k-mesh for the density of states, spin-polarised): 85 s on 16 vCPUs (Intel Xeon)."]}}